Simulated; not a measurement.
{"formula": "LaPrBr5", "space_group": "P2_1/m", "property": "relaxed structure and formation energy", "method": {"name": "r²SCAN+rVV10", "program": "our DFT code", "known_error": "On compounds with a large volume per atom in our tests, it missed measured formation enthalpies by 0.06 eV per atom and volumes by 1.7% on average. Its competing phases and elements may have used any of our builds. Put on one zero, their energies agreed within 0.13 meV per atom in nine of ten, but about one magnetic run in fifty ended in another state."}, "notes": ["A learned potential took the relaxation's first steps, and DFT finished it. No distortion of lower symmetry was looked for, except any that an order of spins or orbitals brings, so the crystal may be unstable against one.", "The hull is built from a list of measured and predicted phases of these elements, in the same method. Most of those were relaxed by a learned potential and then loosely by DFT, which in a few left the potential's cell as it was.", "A label such as Br1 counts that element's sites, in the structure's order.", "Our list of phases has no other structure of this formula, so none was compared.", "Pr is calculated as trivalent, with its 4f electrons held in the core, so their moment and levels are left out. Its PAW file is pslibrary's, regenerated with an added f projector that was set by agreement with VASP.", "Holding 4f in the core leaves false steps in formation energy from one lanthanide to the next. The energy above the hull mostly cancels these steps. A frozen 4f shell overstates the lanthanides' contraction. In our r²SCAN tests against measured cells, insulators' volumes were typically 2% too large with Pr or Nd and 1 to 2% too small with Dy to Tm, against 0.5% too large with Y, La or Lu.", "Its gap is called direct or indirect in the zone of the magnetic cell, which is twice as large as the crystal's primitive cell and folds its bands.", "r²SCAN+rVV10 can choose the wrong magnetic order, or give one to a crystal that really has none."], "caution": "Some of these results are doubtful; see the notes after them.", "structure": {"cell": {"a": 7.794, "b": 4.223, "c": 13.397, "beta": 88.49}, "sites": [["La", "2e", 0.0699, 0.25, 0.1637], ["Pr", "2e", 0.5744, 0.25, 0.6585], ["Br", "2e", 0.1539, 0.25, 0.9316], ["Br", "2e", 0.3083, 0.25, 0.49], ["Br", "2e", 0.6504, 0.25, 0.8787], ["Br", "2e", 0.6732, 0.25, 0.2712], ["Br", "2e", 0.9565, 0.25, 0.6731]], "relaxed_in": "r²SCAN+rVV10", "before_relaxation": {"source": "a calculated one from the Alexandria database", "space_group": "P2_1/m", "cell": {"a": 8.047, "b": 4.239, "c": 13.708, "beta": 90.02}, "sites": [["La", "2e", 0.0718, 0.25, 0.1621], ["Pr", "2e", 0.5765, 0.25, 0.6569], ["Br", "2e", 0.1494, 0.25, 0.9318], ["Br", "2e", 0.3122, 0.25, 0.4877], ["Br", "2e", 0.6586, 0.25, 0.8737], ["Br", "2e", 0.6604, 0.25, 0.2747], ["Br", "2e", 0.952, 0.25, 0.6779]]}}, "values": {"formation_energy_eV_per_atom": -2.165, "energy_above_hull_meV_per_atom": 0, "band_gap_eV": 0.64, "gap_is_direct": false, "least_direct_gap_eV": 0.74, "density_g_per_cm3": 5.12, "volume_Å3_per_atom": 31.49, "magnetic_order_without_4f_moments": "antiferromagnetic", "kind_of_order_is_decided_in_this_method": false, "net_moment_without_4f_moments_μB_per_formula_unit": 0.0, "dimensions_of_bonding": 3, "is_polar": false, "nearest_neighbours_Å": {"Pr–Br": 2.99, "La–Br": 3.04}, "neighbours": {"La": "8 Br at 3.04 to 3.38 Å", "Pr": "7 Br at 2.99 to 3.10 Å", "Br1": "3 La (2 at 3.04 and 1 at 3.16 Å)", "Br2": "3 Pr (2 at 3.03 and 1 at 3.10 Å)", "Br3 and Br5": "1 Pr at 2.99 to 3.02 Å and 2 La at 3.04 to 3.08 Å", "Br4": "2 Pr at 3.00 Å (90° apart) and 1 La at 3.38 Å"}, "lowest_mixture_of_other_formulas": [{"formula": "LaBr3", "space_group": "P6_3/m", "share_of_atoms": 0.571, "formation_energy_eV_per_atom": -2.301, "structure_is_from": "the Materials Project"}, {"formula": "Pr2Br5", "space_group": "P2_1/m", "share_of_atoms": 0.25, "formation_energy_eV_per_atom": -2.112, "structure_is_from": "the Materials Project"}, {"formula": "Pr2Br3", "space_group": "C2/m", "share_of_atoms": 0.179, "formation_energy_eV_per_atom": -1.79, "structure_is_by_analogy": true}], "energy_above_that_mixture_meV_per_atom": -3}, "notes_on_the_results": {"notes": ["Its only moments lie outside the 4f shells of Pr. The real crystal's order would be set by the 4f moments, which are left out.", "Through its 8 Br, La shares faces with 2 La, edges with 2 La and 2 Pr, and corners with 2 Pr. Through its 7 Br, Pr shares edges with 2 La and 4 Pr, and corners with 2 La.", "The formation energy is relative to double hcp La, double hcp Pr and solid Br₂.", "The magnetic order is undecided, since the lowest states are too close to rank with confidence.", "The gap depends on the order: in r²SCAN+rVV10 and on the same k-points, another state, with a net moment of 1.0 μB per formula unit, has a gap that is 0.21 eV narrower.", "Where a spin is spread over several atoms, as here, the gap in r²SCAN+rVV10 was typically about half of HSE06's in our tests."]}, "run_times": {"relaxation_and_ground_state": ["The learned potential PET-OMat, first guess at the structure, which DFT may not use (14 atoms): 17 s on 4 vCPUs (Intel Xeon).", "Our DFT code, r²SCAN+rVV10 single point, 2 runs (14 atoms): 15 s (30 k-points, light settings) and 29 s (24 k-points, spin-polarised) on 4 vCPUs (Intel Xeon).", "Our DFT code, r²SCAN+rVV10 single point, 25 runs (spin-polarised): from 4 s (14 atoms, 30 k-points, light settings) to 40 s (28 atoms, 48 k-points) on 16 vCPUs, summing to 5.4 min.", "Our DFT code, r²SCAN+rVV10 relaxation (14 atoms, 48 k-points, spin-polarised, 7 steps): 33 s on 16 vCPUs (Intel Xeon).", "Our DFT code, r²SCAN+rVV10 single point with band energies, 2 runs (28 atoms, 48 k-points, spin-polarised): 63 s (bands at 30 k-points) and 79 s (bands at 64 k-points) on 16 vCPUs (Intel Xeon).", "Together these used 2.3 vCPU-hours."]}}